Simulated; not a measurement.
{"formula": "Y2CoPtSi4", "space_group": "Amm2", "property": "electric field gradients and quadrupole couplings", "method": {"name": "r²SCAN", "program": "dft", "known_error": "These runs use's own PAW data, which differ from the ground state's."}, "notes": ["The gradients are for atoms at rest. Vzz is the tensor's principal value of largest size. A coupling is the size of eQVzz/h, for the isotope's tabulated quadrupole moment Q (Stone, IAEA, INDC(NDS)-0833, 2021). A site's number counts its element's sites in the structure's order.", "Spin–orbit coupling is left out, which can move the gradients at and beside Pt. In our tests it moved some heavy elements' by next to nothing, and Bi's in Bi₂Se₃ by over half.", "We haven't compared a gradient at Pt with measurement, so the known error doesn't cover it.", "The remaining notes are on the crystal's structure and ground state.", "r²SCAN puts the magnetic metals Cr, Fe and Co too low in energy beside many of their compounds, so one that has been made can seem unstable, most of all where that element is among its competing phases."], "caution": "Some of these results are doubtful; see the notes after them.", "values": {"sites": {"Y1": {"Vzz_1e21_V_per_m2": 3.83, "asymmetry": 0.02}, "Y2": {"Vzz_1e21_V_per_m2": 3.75, "asymmetry": 0.01}, "Co": {"Vzz_1e21_V_per_m2": 1.1, "asymmetry": 0.85, "isotope": "59Co", "quadrupole_coupling_size_MHz": 11.2, "highest_NQR_line_MHz": 2.21}, "Pt": {"Vzz_1e21_V_per_m2": -4.58, "asymmetry": 0.91, "Vzz_axis": "along c (towards a neighbouring Si)"}, "Si1": {"Vzz_1e21_V_per_m2": 3.05, "asymmetry": 0.37}, "Si2": {"Vzz_1e21_V_per_m2": -2.95, "asymmetry": 0.91}, "Si3": {"Vzz_1e21_V_per_m2": 2.48, "asymmetry": 0.56}, "Si4": {"Vzz_1e21_V_per_m2": 3.54, "asymmetry": 0.1}}}, "structure": {"cell": {"a": 4.048, "b": 4.066, "c": 16.562}, "sites": [["Y", "2a", 0, 0, 0], ["Y", "2b", 0.5, 0, 0.2099], ["Co", "2a", 0, 0, 0.7824], ["Pt", "2b", 0.5, 0, 0.4283], ["Si", "2a", 0, 0, 0.3459], ["Si", "2a", 0, 0, 0.6483], ["Si", "2b", 0.5, 0, 0.5705], ["Si", "2b", 0.5, 0, 0.8455]], "relaxed_in": "r²SCAN", "starting_structure": "a calculated one from the Open Quantum Materials Database"}, "ground_state": {"method": "r²SCAN", "program": "dft", "energy_above_hull_meV_per_atom": 36, "magnetic_order": "none"}, "notes_on_the_results": {"notes": ["By Löwdin's projections in the DFT code, Pt's d orbitals hold 8.95 electrons, and dxy + dx²−y² − (dxz + dyz)/2 − dz² is +0.01, with z along the axis of Vzz. These counts move charge from anions to cations, so they compare only between sites with like neighbours, and to about 0.03 electron. A positive imbalance makes Vzz more positive, but uneven p orbitals, which aren't counted, often outweigh it.", "The gradient at Pt is what is left of large parts that cancel.", "At Y1, Y2, Co, Si1, Si2, Si3 and Si4, a coarser mesh of k-points may change the gradient by up to a quarter, or by 0.04 × 10²¹ V/m² where it is small.", "Where the asymmetry is near 1, Vzz's sign and axis say little."]}, "run_times": {"this_property": ["r²SCAN single point with electric field gradients (8 atoms, 2,940 k-points): 3.2 min on 4 vCPUs (Intel Xeon).", "r²SCAN single point with electric field gradients on a coarser k-mesh as a check (8 atoms, 1,440 k-points): 96 s on 4 vCPUs (Intel Xeon).", "r²SCAN single point (8 atoms, 630 k-points): 31 s on 4 vCPUs (AMD EPYC).", "Together these used 21 vCPU-minutes."]}}